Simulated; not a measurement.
{"formula": "Cs3MoF8", "space_group": "Cmc2_1", "property": "magnetic ordering temperature, exchange couplings and magnons", "method": {"name": "r²SCAN+U (U = 2.7 eV on Mo) fit to collinear orders' energies, with a classical Monte Carlo", "program": "The DFT code and UppASD 6.0.2", "known_error": "On oxides and fluorides with a U it was mostly too low, and came within a quarter of the measured ordering temperature for 7 of 9 in our first test but only 1 of 11 in a second, where it gave 0.1 to 2 times the measured one, and it was far too high for a ferromagnetic iodide."}, "notes": ["These values belong to the calculated collinear order, which may well not be the real one, and another order would have others.", "The couplings are from the energies of collinear orders, with the relaxed crystal held. 14 runs were made, in cells of up to 48 atoms. The k-meshes have 12 to 24 points.", "The remaining notes are on the crystal's structure and ground state.", "The gap in r²SCAN+U may be too narrow, but a U on Mo or W can also open a gap in a crystal that is really a metal.", "r²SCAN+U can choose the wrong magnetic order, or give one to a crystal that really has none.", "A U can give moments to a compound with one d electron that really has none, as it does the metal SrVO₃, and VO₂, whose ions really pair.", "With a U, an order of the d orbitals can distort a crystal far more than it really does."], "caution": "The crystal's structure or ground state is in some doubt; see the notes after the results.", "structure": {"cell": {"a": 9.05, "b": 15.304, "c": 6.938}, "sites": [["Cs", "4a", 0, 0.1611, 0], ["Cs", "8b", 0.2351, 0.0793, 0.495], ["Mo", "4a", 0, 0.3374, 0.5022], ["F", "4a", 0, 0.0012, 0.7432], ["F", "4a", 0, 0.2134, 0.4277], ["F", "4a", 0, 0.3422, 0.2234], ["F", "4a", 0, 0.439, 0.6687], ["F", "8b", 0.136, 0.2867, 0.6881], ["F", "8b", 0.1885, 0.3899, 0.4265]], "relaxed_in": "r²SCAN+U (U = 2.7 eV on Mo)", "starting_structure": "a guess, made by putting other elements into another crystal's structure, and relaxing or resizing it with learned potentials"}, "values": {"curie_temperature_K": null}, "ground_state": {"method": "r²SCAN+U", "program": "dft", "energy_above_hull_meV_per_atom": 0, "magnetic_order": "ferromagnetic", "kind_of_order_is_decided_in_this_method": false}, "notes_on_the_results": {"notes": ["They are fitted to E = −Σ J e·e over pairs of unit vectors, so a positive J favours parallel spins. There are 5 couplings, out to 9.1 Å, which take in those of longer bonds. The fit misses the energies by 0.00 meV per spin, where those energies span 0.01 meV per spin. The spins are Mo 1.0 μB, by the orders' net moments.", "No coupling reaches 0.01 meV, so its spins are as good as free, and there are no values.", "The remaining notes are on the crystal's structure and ground state.", "The crystal's relaxation began in space group P6_3mc with 24 atoms in the primitive cell, and didn't keep that symmetry.", "Learned potentials relaxed some other structures of this formula and put them higher, and DFT didn't calculate them, so one may still be lower.", "The magnetic order is undecided, since the lowest states are too close to rank with confidence."]}, "run_times": {"this_property": ["r²SCAN+U single point, 13 runs (spin-polarised): from 19 s (24 atoms, 24 k-points) to 68 s (48 atoms, 12 k-points) on 16 vCPUs, summing to 6.5 min.", "r²SCAN+U single point (24 atoms, 24 k-points, spin-polarised): 17 s on 4 vCPUs (AMD EPYC).", "Together these used 1.8 vCPU-hours."]}}